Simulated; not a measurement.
{"what": "The passage of one Re atom through monolayer 1H-TaS₂ with two S vacancies, one in each face and as close as they can be.", "series": ["Metals through monolayer 1H-TaS₂ with two S vacancies, one in each face and as close as they can be (the metal changes)", "Re through openings in monolayer 1H-TaS₂ (the opening changes)", "Re through sheets with two chalcogen vacancies, one in each face and as close as they can be (the sheet changes)"], "method": "Plane-wave PAW DFT in our DFT code, with a smooth cutoff about 420 eV, Gaussian smearing of 0.1 eV, a dipole correction and a search for lower electronic states at each minimum and top. Structures, and every value that names no other method, are from rev-vdW-DF2 on a shifted 2×2 k-mesh, at its own lattice constant. The values of r²SCAN+rVV10, RPBE are single points at those structures, and not their own minima or saddles. RPBE has no dispersion. In our tests r²SCAN+rVV10 made cells of this sheet magnetic with no guest, which is probably false and makes that method's values noisy. Each value under energies includes the change that rev-vdW-DF2 gave on a shifted 4×4 k-mesh. The periodic cell is neutral, with one guest, and the sheet free-standing, with no substrate, metal film or field. Energies are static, with no zero-point or thermal terms, and with collinear spin and no spin–orbit coupling.", "search": "The learned potential PET-MAD-S 1.6 proposed the structures: it dropped the atom on up to ten spots of each face (or of one, where they're alike) and put it at 16 random places in the sheet, all within 2.5 Å of the defect's middle, and relaxed 14 ways through, of which 2 had their minima relaxed in DFT. The minima and tops given here were then relaxed in rev-vdW-DF2, with every atom free and the cell fixed, the tops by a climbing elastic band. The atom was also dropped into the widest channel in rev-vdW-DF2 itself. The path is the lowest over all those hops, which may be joined through copies by symmetry. Hops that looked far lower than the highest weren't climbed. No path was tried on which the atom stays behind in place of one of the sheet's, so a lower route may exist.", "lab_check": "The barriers are unchecked, as we found no measured one for a metal's passage through a known opening. Against related measurements, mostly on supported sheets or bulk crystals, r²SCAN+rVV10 missed two of our marks. Taking a top under the free atom's energy plus 0.3 eV as passable, it gave 4 of 5 reported outcomes (3 of them inferred with DFT's help), but not the only one that was blocked, Au at bilayer silica. For K on graphene it gave a binding 46% (0.46 eV) stronger, and a height just over 7% lower, than those on graphite, against marks of 25% and 7%. It met our marks on 6 bond lengths in graphene's holes (1.2% off on average; 4 are EXAFS fits of N-doped carbon powders) and on adatoms' sites and magnetism (5 of 6 right, but not Co's site).", "known_errors": "The search can miss a lower path or minimum. A second one, with other random starts and twice the effort, moved 5 of 58 random cases' barriers by over 0.1 eV: one down by 0.4 eV (53%), and four up by 8 to 14%. Another learned potential led DFT to a barrier over 0.1 eV lower in 2 of 27 (by 4 to 5%), and to such a deeper minimum in 1 of 28 (by 7% of its binding). Cells about twice as large moved 10 barriers by 0.05 eV on average (1.5% of their mean, but 45% of the smallest), and their binding energies by up to 7%, though the cases that depend most on the k-mesh weren't among them. In 4 cases VASP, on the same structures, differed by up to 0.02 eV in the barrier (at most 8%) and up to 0.13 eV in the binding energy (29% of that one).", "definitions": "A minimum counts if the guest has pulled none of the sheet's atoms from its place and lies within 3.3 Å of the defect's axis, or else only where no other was found. A landing is the lowest such one that an atom dropped from that side relaxed into, which can lie within the sheet, or at which the proposed paths stopped at over 2.1 Å from the middle on that side, if the way from there has the same top. A barrier is the path's top over that landing, so it leaves out the energy to get away again afterwards. The binding energy is the free atom's and the empty sheet's, less that of the deepest minimum that counts, which needn't lie on the path. A height is over the sheet's middle plane, as that lies about the atom. The solid metal is hcp Re.", "empty_sheet": {"cell": "Ta16S30", "unstrained_lattice_constant_A": 3.325, "faces_are_alike": true, "widest_straight_channel_radius_to_the_nuclei_A": 1.89, "cell_moment_muB": {"rev-vdW-DF2": 0.0, "r²SCAN+rVV10": 0.42, "RPBE": 0.0}, "work_function_of_the_upper_face_eV": 5.96, "about": "This is the lowest form that was found from starts near the plain cut. One whose atoms have hopped to other sites could be lower.", "largest_move_as_the_opening_relaxed_A": 0.08}, "free_atom_moment_muB": {"rev-vdW-DF2": 5.0, "r²SCAN+rVV10": 5.0, "RPBE": 5.0}, "energies": {"barrier_from_above_eV": {"rev-vdW-DF2": 2.36, "r²SCAN+rVV10": 2.46, "RPBE": 2.59}, "binding_energy_eV": {"rev-vdW-DF2": 6.95, "r²SCAN+rVV10": 6.77, "RPBE": 5.7}, "top_over_the_free_atom_eV": {"rev-vdW-DF2": -4.59, "r²SCAN+rVV10": -4.31, "RPBE": -3.11}, "deepest_minimum_over_the_solid_metal_eV": {"rev-vdW-DF2": 1.13}, "top_over_the_solid_metal_eV": {"rev-vdW-DF2": 3.49}}, "agreement": {"barrier_from_above": "The 3 functionals span 0.23 eV (10% of rev-vdW-DF2's value), and agree on the sign.", "binding_energy": "The 3 functionals span 1.25 eV (18% of rev-vdW-DF2's value), and agree on the sign.", "top_over_the_free_atom": "The 3 functionals span 1.48 eV (32% of rev-vdW-DF2's value), and agree on the sign."}, "rates": {"about": "log₁₀ of the passages a second of an atom at the upper landing, by Arrhenius's law with an assumed, and not calculated, attempt frequency of 10¹³ per second. It leaves out getting away on the far side, and the atom's leaving by easier ways.", "at_100_C": {"rev-vdW-DF2": -18.9, "r²SCAN+rVV10": -20.2, "RPBE": -22.0, "spread_in_decades": 3.1}, "at_400_C": {"rev-vdW-DF2": -4.7, "r²SCAN+rVV10": -5.4, "RPBE": -6.4, "spread_in_decades": 1.7}}, "landing_from_above": {"height_A": 1.3, "nearest_neighbours_A": {"Ta": [2.44, 2.44, 2.44]}, "guest_hirshfeld_moment_muB": 0.0, "guest_bader_charge_e": -0.62, "largest_move_of_a_sheet_atom_A": 0.2, "cell_moment_muB": {"rev-vdW-DF2": 0.0, "r²SCAN+rVV10": 0.05, "RPBE": 0.0}, "work_function_of_the_upper_face_eV": 5.82}, "top_of_the_path": {"height_A": -0.2, "nearest_neighbours_A": {"Ta": [2.37, 2.37, 2.38]}, "guest_hirshfeld_moment_muB": 0.37, "guest_bader_charge_e": -0.62, "largest_move_of_a_sheet_atom_A": 0.48, "cell_moment_muB": {"rev-vdW-DF2": 0.31, "r²SCAN+rVV10": 1.47, "RPBE": 0.54}, "work_function_of_the_upper_face_eV": 5.97, "energy_of_bending_the_sheet_alone_eV": 1.03}, "path": {"about": "From above to below, in rev-vdW-DF2, without the finer mesh. Energies count from the landing from above, and the images' include the smearing's entropy.", "steps": [{"minimum_eV": 0.0, "height_A": 1.3, "nearest_neighbours_A": {"Ta": [2.44, 2.44, 2.44]}}, {"hop": "climbed", "top_eV": 2.34, "images_height_A": [1.3, 1.07, 0.68, 0.14, -0.2, -0.55, -0.89, -1.15, -1.3], "images_eV": [0.0, 0.14, 0.95, 2.33, 2.34, 1.42, 0.41, 0.07, 0.0], "images_cell_moment_muB": [0, 0, 0, 0, 0, 0, 0, 0, 0]}, {"minimum_eV": 0.0, "height_A": -1.3, "nearest_neighbours_A": {"Ta": [2.44, 2.44, 2.44]}}], "crosses_this_far_from_the_axis_A": 0.0, "higher_paths_tops_eV": [2.49]}, "structures": {"about": "Cartesian positions in Å, from rev-vdW-DF2, of the guest and of 24 of the sheet's atoms about its way.", "cell": [[13.302, 0.0, 0.0], [-6.651, 11.52, 0.0], [0.0, 0.0, 17.0]], "empty": ["Ta -1.70 0.98 0.00", "Ta -3.27 3.82 0.00", "S -1.63 2.81 1.59", "S -1.63 2.81 -1.59", "Ta 1.66 -4.81 0.00", "Ta 0.00 -1.87 0.00", "S 1.60 -2.83 1.56", "S 1.60 -2.83 -1.56", "Ta 1.62 0.94 0.00", "S 3.25 0.03 1.56", "S 3.25 0.03 -1.56", "Ta -0.02 3.83 0.00", "S 1.65 2.81 1.55", "S 1.65 2.81 -1.55", "Ta 3.28 -1.90 0.00", "Ta 4.99 0.97 0.00", "Ta 3.32 3.88 0.00", "Ta -4.94 0.92 0.00", "S -3.25 0.01 1.59", "S -3.25 0.01 -1.59", "Ta -1.70 -4.82 0.00", "Ta -3.33 -1.90 0.00", "S -1.61 -2.83 1.55", "S -1.61 -2.83 -1.55"], "landing_from_above": ["Re 0.01 -0.01 1.32", "Ta -1.80 1.04 0.07", "Ta -3.35 3.91 -0.02", "S -1.70 2.92 1.60", "S -1.62 2.88 -1.55", "Ta 1.72 -4.85 -0.03", "Ta 0.00 -2.07 0.03", "S 1.67 -2.92 1.59", "S 1.70 -2.84 -1.57", "Ta 1.80 1.03 0.03", "S 3.36 0.01 1.59", "S 3.31 -0.05 -1.57", "Ta 0.00 3.86 0.02", "S 1.69 2.91 1.59", "S 1.61 2.89 -1.56", "Ta 3.36 -1.94 0.01", "Ta 5.06 0.94 -0.03", "Ta 3.35 3.90 -0.03", "Ta -5.06 0.94 -0.02", "S -3.38 0.01 1.60", "S -3.30 -0.04 -1.55", "Ta -1.70 -4.85 -0.03", "Ta -3.35 -1.93 0.02", "S -1.67 -2.92 1.59", "S -1.70 -2.84 -1.56"], "top_of_the_path": ["Re -0.02 0.01 -0.21", "Ta -2.08 1.20 -0.03", "Ta -3.38 3.90 0.02", "S -1.66 2.94 1.61", "S -1.69 2.97 -1.63", "Ta 1.69 -4.88 0.01", "Ta 0.02 -2.35 -0.02", "S 1.72 -2.89 1.61", "S 1.74 -2.94 -1.62", "Ta 2.04 1.15 -0.02", "S 3.37 -0.05 1.61", "S 3.42 -0.03 -1.62", "Ta -0.02 3.86 -0.01", "S 1.65 2.93 1.60", "S 1.68 2.96 -1.62", "Ta 3.36 -1.94 -0.01", "Ta 5.07 0.97 0.01", "Ta 3.36 3.88 0.01", "Ta -5.07 0.98 0.02", "S -3.37 -0.03 1.61", "S -3.42 -0.02 -1.63", "Ta -1.68 -4.85 0.01", "Ta -3.35 -1.91 -0.01", "S -1.71 -2.89 1.60", "S -1.72 -2.93 -1.62"]}, "run_times": ["relaxation with rev-vdW-DF2 in our DFT code (3 atoms): 9 s on 8 vCPUs (AMD EPYC).", "starting structures, relaxed by the learned potential PET-MAD-S 1.6 (46 atoms): 27 s on 4 vCPUs (AMD EPYC).", "rev-vdW-DF2 relaxations in our DFT code, with searches for lower electronic states, 21 runs (46 to 47 atoms): 79 to 404 s each on 16 vCPUs (AMD EPYC, Intel Xeon).", "a search for resting places and paths, by the learned potential PET-MAD-S 1.6 (47 atoms): 477 s on 8 vCPUs (AMD EPYC).", "rev-vdW-DF2 climbing elastic band in our DFT code, with a search for lower electronic states at its top, 2 runs (47 atoms): 515 to 650 s each on 16 vCPUs (AMD EPYC).", "single points in our DFT code, with searches for lower electronic states, by rev-vdW-DF2, r²SCAN+rVV10, RPBE, 4 runs (1 to 47 atoms): 68 to 1,421 s each on 16 vCPUs (AMD EPYC).", "single points in our DFT code, with searches for lower electronic states, by rev-vdW-DF2 (46 atoms): 304 s on 16 vCPUs (Intel Xeon).", "rev-vdW-DF2 relaxation of the solid metal in our DFT code (2 atoms): 13 s on 8 vCPUs (Intel Xeon)."]}